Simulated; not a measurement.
{"formula": "BiOI", "space_group": "P4/nmm", "property": "relaxed structure and ground state", "method": {"name": "PBE", "program": "VASP 6.6.1", "in_general": "The crystal is relaxed with density functional theory in VASP, a plane-wave PAW code, using PBE, a GGA functional, with spin. DFT starts from a learned potential's guess (PET-MAD or PET-OMat) where that lies near the starting structure, and from the starting structure too where the guess goes far. A few collinear magnetic orders are tried wherever a moment survives, and the relaxation keeps the starting symmetry unless such an order lowers it. All this is at 0 K, for perfectly ordered crystals, without zero-point energy, spin–orbit coupling, a Hubbard U or long-range dispersion forces. VASP gives the energies, forces and stresses, and our own optimiser moves the atoms and the cell, with the stress corrected for the finite cutoff.", "caveats": ["Spin–orbit coupling, which is left out, may narrow or close this gap. In our tests on 266 insulators with bismuth, pooled over methods from PBE and r²SCAN to hybrids and G₀W₀, it took 0.45 eV off the gap in the median, and up to 1.7."]}, "structure": {"origin_choice": 2, "cell": {"a": 4.033, "c": 10.438}, "sites": [["Bi", "2c", 0.25, 0.25, 0.1186], ["O", "2a", 0.75, 0.25, 0], ["I", "2c", 0.25, 0.25, 0.7017]], "relaxed_in": "PBE", "starting_structure": "a measured one from the Crystallography Open Database", "before_relaxation": {"space_group": "P4/nmm", "origin_choice": 2, "cell": {"a": 3.994, "c": 9.155}, "sites": [["Bi", "2c", 0.25, 0.25, 0.1336], ["O", "2a", 0.75, 0.25, 0], ["I", "2c", 0.25, 0.25, 0.6659]]}}, "values": {"volume_Å3_per_atom": 28.29, "density_g_per_cm3": 6.88, "formation_energy_eV_per_atom": -0.952, "band_gap_eV": 1.5, "least_direct_gap_eV": 1.87, "magnetic_order": "none"}, "measured": ["Measured at 295 K: a = 3.994 Å and c = 9.155 Å (Kandanapitiye et al., Inorganic Chemistry, 2014; COD 4341500). The relaxed volume is 16.2% larger. In the measured cell, the relaxed fractional coordinates put every atom within 0.33 Å of its measured place."], "notes_on_the_results": {"notes": ["Relaxed BiOI: space group P4/nmm, 6 atoms in the primitive cell, 28.29 Å³ per atom, 6.88 g/cm³", "Neighbours: Bi has 4 O at 2.37 Å and 4 I at 3.41 Å [BiO₄I₄ square antiprism]. O has 4 Bi at 2.37 Å. I has 4 Bi at 3.41 Å. The shortest Bi–Bi distance is 3.78 Å.", "The strongest bonds, judged by their lengths, form layers, and the shortest contact between those is I–I at 5.09 Å.", "Formation energy: −0.952 eV per atom, from rhombohedral Bi (space group R-3m), O₂ molecules and solid I₂ (space group Cmce).", "Magnetism: no moments survive from a start with parallel spins.", "Band gap (PBE): 1.50 eV, indirect, from a point near k = (0.47, 0, 0.22) to Γ. The least direct gap is 1.87 eV, at Z. Spin–orbit coupling, which is left out, may narrow or close this gap. In our tests on 266 insulators with bismuth, pooled over methods from PBE and r²SCAN to hybrids and G₀W₀, it took 0.45 eV off the gap in the median, and up to 1.7. Here k is in the reciprocal axes of the conventional cell."]}, "run_times": {"this_calculation": ["VASP, PBE single point (6 atoms, 32 k-points, spin-polarised, light settings): 25 s on 16 vCPUs (Intel Xeon).", "The learned potential PET-OMat, finite-difference Hessian to precondition DFT's relaxation, 3 runs (6 atoms): 11 to 13 s each on 4 vCPUs (Intel Xeon), summing to 35 s.", "VASP, PBE relaxation, 3 runs (6 atoms): from 28 s (32 k-points, 3 steps) to 1.7 min (32 k-points, 7 steps) on 16 vCPUs, summing to 3.4 min.", "VASP, PBE single point with band energies (6 atoms, 64 k-points, bands at 104 k-points): 55 s on 16 vCPUs (AMD EPYC).", "Together these used 79 vCPU-minutes."]}}